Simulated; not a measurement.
{"formula": "MgMn2C", "space_group": "P6_3/mmc", "property": "relaxed structure and formation energy", "method": {"name": "r²SCAN", "program": "dft", "known_error": "On magnetic metals in our tests, it missed measured formation enthalpies by 0.08 eV per atom and volumes by 2% on average. Its competing phases and elements may have used any of our builds. Put on one zero, their energies agreed within 0.13 meV per atom in nine of ten, but about one magnetic run in fifty ended in another state."}, "notes": ["A learned potential took the relaxation's first steps, and DFT finished it. No distortion of lower symmetry was looked for, except any that an order of spins or orbitals brings, so the crystal may be unstable against one.", "The hull is built from a list of measured and predicted phases of these elements, in the same method. Most of those were relaxed by a learned potential and then loosely by DFT, which in a few left the potential's cell as it was.", "In our tests the cohesive energies of 22 transition metals missed by 0.4 eV per atom on average, and a compound carries its elements' errors in proportion.", "The states at the Fermi level are averaged over about 0.1 eV.", "Our list of phases has no other structure of this formula, so none was compared.", "r²SCAN can give a metal moments that are too large, or that the real one lacks, and can choose the wrong order."], "structure": {"cell": {"a": 2.945, "c": 13.666}, "sites": [["Mg", "2c", "1/3", "2/3", 0.25], ["Mn", "4f", "1/3", "2/3", 0.5763], ["C", "2a", 0, 0, 0]], "relaxed_in": "r²SCAN", "before_relaxation": {"source": "a calculated one from the Alexandria database", "space_group": "P6_3/mmc", "cell": {"a": 2.947, "c": 13.212}, "sites": [["Mg", "2c", "1/3", "2/3", 0.25], ["Mn", "4f", "1/3", "2/3", 0.5754], ["C", "2a", 0, 0, 0]]}}, "values": {"formation_energy_eV_per_atom": -0.002, "energy_above_hull_meV_per_atom": 56, "cohesive_energy_eV_per_atom": 3.95, "band_gap_eV": 0.0, "states_at_fermi_level_per_eV_per_atom": 0.42, "unenhanced_sommerfeld_coefficient_mJ_per_K2_per_mol_of_atoms": 1.0, "density_g_per_cm3": 4.73, "volume_Å3_per_atom": 12.83, "magnetic_order": "antiferromagnetic", "kind_of_order_is_decided_in_this_method": true, "net_moment_μB_per_formula_unit": 0.0, "dimensions_of_bonding": 3, "is_polar": false, "nearest_neighbours_Å": {"Mn–C": 1.99, "Mg–Mn": 2.92}, "neighbours": {"Mg": "6 Mn at 2.92 Å and 6 Mg at 2.95 Å [anticuboctahedron]", "Mn": "3 C at 1.99 Å, 9 Mn (3 at 2.69 and 6 at 2.95 Å) and 3 Mg at 2.92 Å", "C": "6 Mn at 1.99 Å [CMn₆ octahedron, angles 85 to 95°]"}, "lowest_mixture_of_other_formulas": [{"formula": "Mn2C", "space_group": "Pnnm", "share_of_atoms": 0.75, "formation_energy_eV_per_atom": -0.077, "structure_is_by_analogy": true}, {"formula": "Mg", "share_of_atoms": 0.25}], "energy_above_that_mixture_meV_per_atom": 56}, "notes_on_the_results": {"notes": ["Through its 3 C, Mn shares edges with 3 Mn, and corners with 9 Mn (Mn–C–Mn 95 to 180°). That count leaves out Mg.", "The formation energy is relative to hcp Mg, antiferromagnetic δ-Mn (lower in r²SCAN than its usual form) and graphite."]}, "run_times": {"relaxation_and_ground_state": ["The learned potential PET-OMat, first guess at the structure, which DFT may not use (8 atoms): 8 s on 4 vCPUs (AMD EPYC).", "r²SCAN single point, 11 runs (8 atoms): from 7 s (432 k-points, light settings) to 24 s (1,156 k-points, spin-polarised) on 4 vCPUs (AMD EPYC), summing to 2.6 min.", "r²SCAN single point, 8 runs (spin-polarised): from 7 s (16 atoms, 216 k-points, light settings) to 20 s (32 atoms, 108 k-points, light settings) on 16 vCPUs (AMD EPYC), summing to 78 s.", "r²SCAN relaxation, 7 runs (spin-polarised): from 9 s (8 atoms, 507 k-points, 6 steps) to 40 s (32 atoms, 100 k-points, 7 steps) on 16 vCPUs (AMD EPYC), summing to 2.2 min.", "r²SCAN single point with band energies (8 atoms, 1,156 k-points, bands at 259 k-points, spin-polarised): 13 s on 16 vCPUs (AMD EPYC).", "Together these used 71 vCPU-minutes."]}}